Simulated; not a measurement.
{"formula": "Ni2Ta9S6", "space_group": "P-62m", "property": "surface energy and work function", "of": {"face": "(1 0 -1 0)", "termination": "half a plane of TaS2, with Ta at 1.75 Å beneath it as cut"}, "method": {"name": "r²SCAN on a slab", "program": "dft", "known_error": "In our r²SCAN tests, work functions were 0.2 eV too low on average and up to 0.7 (37 faces of 16 crystals), and five elements' mean surface energies within 21% of measurement; compounds' are untested."}, "notes": ["The slab has no spin, so any moment that Ni would take up at the face is left out.", "The surface stress is rough: in our test on one face of a metal, it went from 0.8 to 1.9 N/m with the mesh and the thickness.", "The cut leaves half of one plane on each side, and a face that ends in a whole plane can have very different values.", "The cut breaks 14.6 Ta–Ta (3.07 to 3.50 Å), 8.7 Ta–S (2.39 to 2.52 Å) and 2.9 Ni–Ta (2.97 Å) bonds per nm², for the two new faces together.", "The slab is bare and stoichiometric. A learned potential (PET-OMat) chose its cut and starting positions, from which r²SCAN relaxed it. A reconstruction may have been missed, and no other thickness was tried.", "The values leave out spin–orbit coupling."], "structure": {"cell": {"a": 10.145, "c": 3.387}, "sites": [["Ni", "2c", "1/3", "2/3", 0], ["Ta", "3f", 0.4538, 0, 0], ["Ta", "6k", 0.199, 0.737, 0.5], ["S", "3f", 0.7037, 0, 0], ["S", "3g", 0.2712, 0, 0.5]], "relaxed_in": "r²SCAN", "starting_structure": "a calculated one from the Materials Project", "slab": {"atoms": 68, "thickness_A": 17.6, "surface_cell": {"a": 3.39, "b": 20.29, "gamma": 90.0}}}, "values": {"surface_energy_J_per_m2": 1.24, "work_function_eV": 4.21, "tensile_surface_stress_averaged_over_directions_N_per_m": -1.1, "outer_atoms_move_out_from_slab_middle_A": {"S": {"least": 0.12, "greatest": 0.27}, "Ta": -0.31}}, "ground_state": {"method": "r²SCAN", "program": "dft", "energy_above_hull_meV_per_atom": 0, "magnetic_order": "none"}, "notes_on_the_results": {"notes": ["Another cut of this face gives 1.27 J/m², as the mean of its two sides."]}, "run_times": {"this_property": ["The learned potential PET-OMat, first guess at the structure, which DFT may not use (17 atoms): 7 s on 4 vCPUs (Intel Xeon).", "The learned potential PET-OMat, screening and relaxations of candidate slabs, 4 runs: from 54 s (at most 112 atoms, 1 face) to 2.9 min (at most 112 atoms, 8 faces) on 16 vCPUs, summing to 8.0 min.", "r²SCAN relaxation in a fixed cell, 2 runs (cell with vacuum, 6 steps): 55 s (34 atoms, 44 k-points) and 3.0 min (68 atoms, 22 k-points) on 16 vCPUs (AMD EPYC).", "r²SCAN single point (34 atoms, 96 k-points, cell with vacuum): 5 s on one H100 GPU.", "r²SCAN single point, 3 runs: from 64 s (17 atoms, 768 k-points) to 7.1 min (68 atoms, 48 k-points, cell with vacuum) on 16 vCPUs, summing to 10 min.", "r²SCAN single point, 2 runs (17 atoms): 2.7 min (832 k-points) and 6.5 min (960 k-points) on 4 vCPUs.", "r²SCAN relaxation in a fixed cell, 2 runs (cell with vacuum, 7 steps): 2.8 min (51 atoms, 33 k-points) and 6.2 min (68 atoms, 22 k-points) on 16 vCPUs (AMD EPYC).", "r²SCAN single point, 2 runs (cell with vacuum): 1.7 min (51 atoms, 64 k-points) and 2.9 min (68 atoms, 48 k-points) on 16 vCPUs (AMD EPYC).", "Together these used 10 vCPU-hours and 5 s of an H100.", "These runs were for 4 cuts of its faces together."]}}